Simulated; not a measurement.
{"film": "amorphous InGaZnO₄ (cooled at 3 K/ps)", "defect": "an oxygen vacancy", "method": "Plane-wave PAW DFT in VASP 6.6.1, with the potentials In_d, Ga_d_GW, Zn, O and H, at 450 eV, in a periodic amorphous cell of about 72 metal atoms, made self-consistent at the one k-point (¼, ¼, ¼). Each run begins with a rough one in PBEsol, which in a charged cell gives a BRMIX warning, as it starts from neutral atoms. Every run is a single point at a structure that r²SCAN relaxed in our DFT code, in a cell that a learned potential had quenched. A defect's structure is a minimum from a search about one site. It needn't be the lowest there, nor its charge the stable one. The cell has one defect for about 100 O, and a uniform background cancels any charge. Its O are matched to the perfect film's by the least movement, which also names any vacant site, and a distance from the defect is from the nearest of that site and its H. r²SCAN and LAK are meta-GGAs, and HSE06 is a screened hybrid. A shift is a core electron's binding energy, as XPS sees it, less its element's mean in the perfect cell. An initial-state shift has no hole, and is that of the depth of r²SCAN's 1s level, for the metals too. A shift with the hole comes from the cost in total energy of taking an electron from one atom's O 1s, In 3d, Ga 2p or Zn 2p shell and out of the cell, while the valence electrons relax, without spin, and the atoms and the other core electrons are held. That cost less the 1s level's depth is set against its mean over eight O, or two atoms of that metal, drawn at random from the perfect cell, and the difference is added to the initial-state shift. A defect's cell is aligned with the perfect one on the levels of the half of the atoms that lie furthest from the defect. The atoms described are any hydroxyl's O, the nearest metal to any H on metal and, where electrons are trapped, the nearby metal or pair of metals whose spheres gain most s electrons in r²SCAN. Beside an H, those must also match the metals that hold the electrons in our DFT code. If that leaves no O or no metal, the most changed one is added, which is that within 4 Å whose 1s level the defect moves most, up or down. In, Ga and Zn count as bonded to O within 2.65, 2.35 and 2.5 Å, and to H within 2.45, 2.2 and 2.25, and H to O within 1.3.", "film's_making": "The film is modelled by 8 cubic, periodic and stoichiometric cells of 168 atoms, with no surface and no hydrogen of their own. A learned potential cooled each from a melt, at 3 K/ps from 1,900 to 700 K, at no pressure. r²SCAN relaxed the cells to zero pressure, though a cube keeps a shear stress of about 1 GPa, and aged them: it put a vacancy (neutral, and +2) or a proton at each O, or a hydride beside each metal atom, relaxed, undid that and relaxed again, and kept any form that was over 0.04 eV lower with no O–O or metal–metal bond. A wider search can still find lower ones. A sputtered or ALD film isn't made so, and its structure may differ.", "known_errors": "An initial-state shift can have the wrong sign beside a defect: in our first 450 or so defects, r²SCAN's hole added 0.4 to 1.0 eV at a hydroxyl, and took 0.3 to 1.0 eV from a metal with trapped electrons, 0.2 ± 0.1 from a hydride's metal and 0.1 ± 0.2 from an O beside a vacancy. Beside a charged defect that was alone, with no free carriers, the shifts would be roughly 0.2 eV higher for each positive charge and lower for each negative one, which can be 100% of them, and that isn't added. The few drawn atoms leave the zero of the shifts with a hole unsure by about 0.04 eV, or 8% of a shift of 0.5 eV. In five defects' cells, a cutoff of 600 eV or four k-points moved r²SCAN's shifts by at most 0.01 eV, or 2% of their mean size. Between gases, such shifts were within about 5% of those of PySCF with all electrons, though each metal had only two or three gases. No larger cell was tried, and no second code has repeated a film.", "lab_check": "Against hydroxyls' measured O 1s shifts in eight crystalline hydroxides and oxyhydroxides, r²SCAN's were 14% (0.16 eV) off on average, mostly too small, which passes our bar of 25%. LAK's and HSE06's were 12% off. In amorphous InGaZnO₄, ZnGa₂O₄ and ZnAl₂O₄, seven separations of O 1s from a metal's line, less the same in that metal's own oxide, were 92% (0.23 eV) off in r²SCAN, which misses that bar, though the sources themselves scatter by 0.1 to 0.3 eV. The shifts of metal–metal bonds in GaSe and InSe had the right sign and were 33% too small, but are too few for a test. No shift at a vacancy or a hydride was checked.", "series": "XPS shifts: oxygen vacancies in amorphous InGaZnO₄ (cooled at 3 K/ps)", "cell": {"name": "cell 2, site 106", "atoms_with_no_defect": "In24 Ga24 Zn24 O96", "side_Å": 12.95, "film's_density_g/cm³": 5.88}, "charge": "0", "metals_about_the_vacant_site_in_the_perfect_film": "GaZn2", "atoms_within_4_Å_of_the_defect_or_described_below,_by_their_numbers_in_this_cell,_xyz_in_Å": "the vacant site: 0.00 0.00 0.00; Zn 65: 0.84 -1.06 0.63; Ga 29: 0.16 1.51 0.73; Zn 66: -0.46 0.53 -1.79; O 103: 0.31 -2.54 -0.59; O 123: -2.19 0.97 -1.17; O 126: 2.78 -0.82 0.39; O 143: 1.04 1.39 2.43; O 84: 1.20 1.12 -2.52; O 119: 0.19 -1.82 2.55; O 138: -1.20 2.63 1.40; Zn 48: -1.55 -2.71 -0.75; O 129: 0.87 3.10 -0.16; O 124: -2.43 -2.10 1.09; Zn 68: 0.33 -0.11 3.45; In 13: -3.45 -0.50 -0.05; In 17: 3.33 -0.07 -1.48; O 72: -1.36 -0.61 -3.39; Ga 41: 1.40 -3.08 -1.96; Ga 36: -1.48 -2.59 2.65", "about_this_form": ["The perfect film here is a lower form of the cell, to which the search for this defect led, though the drawn atoms are the first form's."], "atoms": [{"line": "O 1s of atom 123", "is": "the most changed O within 4 Å", "neighbours_(and_how_many_O_each_metal_has)": "Ga at 1.82 Å (4 O), Zn at 1.89 Å (3 O), In at 2.23 Å (6 O)", "from_the_defect_Å": 2.67, "in_the_perfect_film": "Ga at 1.80 Å (4 O), Zn at 1.93 Å (4 O), In at 2.21 Å (6 O)", "moved_from_there_Å": 0.11, "initial-state_shift_in_r²SCAN_eV": -0.13, "of_which_the_change_from_the_perfect_film_eV": 0.32, "shift_with_the_hole_eV": {"r²SCAN": -0.2, "LAK": -0.21, "HSE06": -0.23}}, {"line": "Ga 2p of atom 29", "is": "a metal with a share of the trapped electrons", "neighbours": "O at 1.88, 1.93 and 1.96 Å; nearest metal Zn at 2.66 Å", "from_the_defect_Å": 1.68, "in_the_perfect_film": "O at 1.82, 1.84, 1.88 and 1.90 Å; nearest metal Zn at 2.94 Å", "moved_from_there_Å": 0.15, "s_electrons_gained_in_r²SCAN": 0.1, "initial-state_shift_in_r²SCAN_eV": -0.1, "of_which_the_change_from_the_perfect_film_eV": 0.17, "shift_with_the_hole_eV": {"r²SCAN": -0.67, "LAK": -0.67, "HSE06": -0.71}}, {"line": "Zn 2p of atom 65", "is": "a metal with a share of the trapped electrons", "neighbours": "O at 1.97, 1.99 and 2.17 Å; nearest metal Ga at 2.66 Å", "from_the_defect_Å": 1.49, "in_the_perfect_film": "O at 1.96, 1.98, 2.05, 2.10 and 2.28 Å; nearest metal Ga at 2.95 Å", "moved_from_there_Å": 0.48, "s_electrons_gained_in_r²SCAN": 0.05, "initial-state_shift_in_r²SCAN_eV": 0.62, "of_which_the_change_from_the_perfect_film_eV": 0.86, "shift_with_the_hole_eV": {"r²SCAN": 0.13, "LAK": 0.14, "HSE06": 0.1}}], "other_atoms_within_4_Å": {"columns": "the atom (and its neighbours), its distance from the defect in Å, its initial-state shift in r²SCAN, and the change in that from the perfect film, in eV", "rows": ["Zn 66 (3 O, was 4 O) 1.93 0.99 0.96", "O 103 (GaZn2, was InGaZn2) 2.63 0.42 -0.20", "O 126 (InGaZn) 2.93 -0.32 0.13", "O 143 (Ga2Zn) 2.99 -0.10 -0.19", "O 84 (InZn2) 3.01 0.11 0.27", "O 119 (InGaZn2) 3.14 0.58 -0.06", "O 138 (InGaZn) 3.21 -0.70 -0.09", "Zn 48 (4 O) 3.21 0.37 -0.05", "O 129 (In2GaZn) 3.23 -0.23 -0.09", "O 124 (In2GaZn) 3.39 0.20 0.03", "Zn 68 (4 O) 3.47 0.12 -0.04", "In 13 (6 O) 3.48 -0.20 -0.01", "In 17 (5 O) 3.65 -0.05 0.00", "O 72 (GaZn3) 3.70 0.58 -0.01", "Ga 41 (4 O) 3.92 0.41 -0.12", "Ga 36 (4 O) 3.99 0.02 0.02"]}, "initial-state_shifts_in_r²SCAN_of_the_cell's_95_O": {"mean_change_from_the_perfect_film_of_the_10_within_4_Å_eV": 0.01, "greatest_eV": {"here": 0.9, "at_the_same_sites_in_the_perfect_film": 0.98}, "number_over_+0.8_eV": {"here": 3, "at_the_same_sites_in_the_perfect_film": 2}}, "mean_seconds_for_one_hole_on_16_vCPUs,_with_the_last_two_starting_from_r²SCAN's_orbitals": {"the start in PBEsol": 269, "r²SCAN": 443, "LAK": 472, "HSE06": 2647}, "run_times": ["r²SCAN ground state, with core levels and field gradients, in VASP, 2 runs (167 to 168 atoms): 559 to 644 s each on 16 vCPUs (AMD EPYC).", "single points with a core hole in r²SCAN, then LAK, then HSE06, in VASP, 3 runs (167 atoms): 3,579 to 4,012 s each on 16 vCPUs (AMD EPYC, Intel Xeon).", "LAK ground state, with core levels and field gradients, in VASP (167 atoms): 1,220 s on 16 vCPUs (Intel Xeon).", "HSE06 ground state, with core levels and field gradients, in VASP (167 atoms): 2,988 s on 16 vCPUs (Intel Xeon)."]}